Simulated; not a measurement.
{"formula": "Co3CuSb12", "space_group": "R-3", "property": "band gap", "method": {"name": "HSE06, without phonons or spin–orbit coupling, but for the values that name the coupling", "program": "dft", "known_error": "In our tests HSE06 closed several narrow gaps, of up to 0.3 eV, and an optical one of 0.75 eV. A zero can also be false where the real crystal has a lower symmetry."}, "notes": ["The remaining notes are on the crystal's structure and ground state.", "r²SCAN puts the magnetic metals Cr, Fe and Co too low in energy beside many of their compounds, so one that has been made can seem unstable, most of all where that element is among its competing phases."], "structure": {"cell": {"a": 12.978, "c": 7.873}, "sites": [["Co", "9d", 0.5, 0, 0.5], ["Cu", "3b", 0, 0, 0.5], ["Sb", "18f", 0.0058, 0.1769, 0.3264], ["Sb", "18f", 0.0577, 0.7833, 0.1168]], "relaxed_in": "r²SCAN", "starting_structure": "a calculated one, made by putting other elements into a structure from the Materials Project or the Crystallography Open Database and relaxing it with the learned potential PET-OMat"}, "values": {"band_gap_eV": 0.0, "band_gap_with_spin_orbit_eV": 0.0}, "ground_state": {"method": "r²SCAN", "program": "dft", "energy_above_hull_meV_per_atom": 45, "band_gap_eV": 0.0, "band_gap_with_spin_orbit_eV": 0.0, "magnetic_order": "none"}, "notes_on_the_results": {"notes": ["When HSE06 is made self-consistent with spin–orbit coupling, there is still no gap."]}, "run_times": {"this_property": ["HSE06 single point with band energies (16 atoms, 54 k-points, bands at 6 k-points): 1.8 min on 16 vCPUs (Intel Xeon).", "r²SCAN+SOC single point with band energies (16 atoms, 80 k-points, with a search for the band edges over many further k-points): 1.8 min on 16 vCPUs (Intel Xeon).", "HSE06+SOC single point with band energies (16 atoms, 54 k-points, bands at 2 k-points): 24 min on 16 vCPUs (Intel Xeon).", "Together these used 7.3 vCPU-hours."]}}